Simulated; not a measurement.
{"material": "amorphous Hf₈₁Zr₁₉ oxide", "family": "amorphous high-κ oxides", "design": {"base": "Hf", "second": "Zr", "second_percent": 19, "third": null, "third_percent": 0, "fourth": null, "fourth_percent": 0, "nitrogen": 0}, "nominal_atomic_percent": {"Hf": 27.0, "O": 66.67, "Zr": 6.33}, "method": "One cell of this glass, which learned potentials quenched from the melt and DFT then relaxed. One cell's values scatter about the glass's. Springs kept the hot anions from pairing. So fast a quench leaves more disorder than a real glass has, and the composition may really crystallise or unmix. VASP then calculated the cells in r²SCAN+rVV10 at one k-point, without spin. A cell counts as relaxed if no force is over 0.15 eV/Å. A learned potential proposes how the ions follow a strain or a field, and directions in which it slides are pinned. That can leave one cell's modulus a fifth too high. The moduli are Voigt's averages, an upper bound. Neighbours are counted within 1.32 times the cation's usual distance to its three nearest anions, and their means are over the cations. The mean bond length averages each kind of bond's median. The formation energy is from the elements' crystals and molecules, whose runs had their own cutoff and k-meshes, with no correction. The electrons' responses are plain r²SCAN's. The spectrum is of independent electrons on a finer mesh, with the empty bands raised by HSE06's shift. Tauc's line is fitted where α is 30,000 to 200,000 per cm, and no gap is given where it ends well below the cells' lowest transitions. The index is at 633 nm, from ε∞ in a finite field, with that spectrum's dispersion.", "check_against_measurements": {"summary": "Against measurements on dense films and bulk glasses of oxides and oxynitrides, this method's mean error, and its root-mean-square error in a change, were: density 1% low and 5% (45 cases); Young's modulus 18% low and 21% (29 cases); index 1% high and 3% (34 cases); dielectric constant κ 3% low and 37% (76 cases); Tauc gap 13% low and 23% (31 cases, and 1 with no value). Over amorphous materials of all sorts, they were 1% high and 2% for 50 bond lengths, and 1% high and 13% for 53 coordination numbers. No formation energy or thermal conductivity was compared.", "properties": {"density": {"bar": "met", "least_change_taken_as_resolved": "12%"}, "Young's modulus": {"bar": "missed, with an error in a change of 21% (23% among films), against a bar of 11% and 64% for predicting no change", "least_change_taken_as_resolved": "26%"}, "refractive index": {"bar": "missed, with an error in a change of 4.1% among films, against a bar of 3.5% and 19% for predicting no change", "least_change_taken_as_resolved": "7%"}, "dielectric constant κ": {"bar": "missed, with an error in a change of 37% (45% among films), against a bar of 15% and 90% for predicting no change", "least_change_taken_as_resolved": "57%"}, "Tauc gap": {"bar": "missed, with an error in a change of 23%, against a bar of 9% and 39% for predicting no change", "least_change_taken_as_resolved": "26%"}, "mean bond length": {"bar": "missed, with an error in a change of 2.7% among films, against a bar of 2% and 22% for predicting no change", "least_change_taken_as_resolved": "4%"}, "mean coordination number": {"bar": "missed, with an error in a change of 13% (15% among films), against a bar of 10% and 69% for predicting no change", "least_change_taken_as_resolved": "17%"}}}, "atoms_in_the_cell": {"Hf": 27, "O": 66, "Zr": 6}, "density_g_per_cm3": 8.606, "youngs_modulus_gpa": 160.245, "mean_coordination": 6.424, "mean_bond_length_angstrom": 2.113, "formation_energy_ev_per_atom": -3.69, "static_dielectric_constant": 18.95, "refractive_index": 2.106, "tauc_gap_ev": 5.24, "bulk_modulus_gpa": 156.198, "shear_modulus_gpa": 60.287, "electronic_dielectric_constant": 4.3, "hse06_gap_between_levels_at_gamma_ev": 4.961, "failures": [], "structure_from_the_learned_potential": {"cubic_cell_side_angstrom": 10.761, "positions_angstrom": {"Hf": [[7.791, 3.695, 0.725], [4.279, 7.152, 7.365], [6.815, 9.541, 8.214], [9.823, 5.891, 1.869], [8.397, 0.001, 10.559], [6.921, 5.843, 9.179], [4.113, 4.55, 10.526], [6.986, 1.521, 6.674], [10.68, 2.417, 1.464], [10.059, 7.954, 4.736], [6.835, 8.973, 4.697], [4.163, 3.665, 7.677], [5.114, 1.168, 10.233], [9.693, 4.836, 7.01], [1.33, 0.272, 10.264], [2.485, 7.787, 10.693], [9.522, 9.645, 2.354], [1.286, 5.454, 4.815], [4.645, 9.232, 2.198], [10.392, 10.37, 7.385], [3.306, 0.222, 7.453], [3.054, 2.926, 2.183], [6.525, 1.23, 2.699], [4.745, 3.833, 4.621], [6.926, 5.9, 5.592], [2.251, 8.693, 5.334], [1.45, 1.914, 5.31]], "O": [[2.711, 1.507, 3.705], [1.983, 1.38, 1.305], [8.0, 3.949, 9.46], [2.696, 6.746, 6.098], [9.567, 7.664, 2.731], [6.142, 7.949, 2.933], [7.816, 5.423, 1.954], [8.243, 6.765, 10.244], [6.102, 5.048, 0.197], [7.957, 0.048, 1.831], [5.73, 7.612, 5.818], [4.157, 4.839, 1.897], [10.513, 6.267, 5.905], [2.123, 0.004, 5.684], [0.19, 2.006, 3.548], [7.515, 1.648, 4.664], [10.746, 5.032, 3.337], [0.331, 8.844, 6.287], [8.148, 7.348, 5.096], [3.336, 7.87, 8.989], [5.277, 2.885, 9.039], [3.312, 0.468, 9.59], [3.735, 9.113, 6.729], [2.68, 3.956, 9.01], [9.874, 4.241, 0.565], [2.529, 5.782, 10.634], [5.424, 2.678, 6.15], [4.989, 0.257, 1.399], [4.408, 7.532, 1.051], [10.738, 0.198, 1.332], [0.298, 6.684, 0.449], [1.41, 0.051, 8.146], [8.539, 2.87, 6.95], [3.24, 9.271, 3.629], [8.855, 9.049, 8.314], [0.296, 3.72, 5.665], [10.564, 6.037, 8.678], [5.08, 2.596, 3.149], [0.902, 8.941, 9.945], [2.924, 2.218, 6.792], [8.945, 1.95, 0.173], [8.714, 9.6, 4.242], [6.145, 7.698, 8.435], [8.445, 4.593, 5.083], [7.815, 5.653, 7.397], [6.515, 2.142, 0.783], [4.909, 5.129, 6.331], [8.636, 2.806, 2.546], [6.504, 10.221, 10.113], [2.603, 9.549, 1.121], [4.812, 5.497, 8.752], [7.096, 10.217, 6.318], [1.459, 3.845, 1.385], [10.376, 1.118, 6.108], [7.912, 0.879, 8.464], [0.41, 9.657, 3.655], [1.216, 7.326, 4.102], [5.916, 5.269, 3.912], [10.117, 0.332, 9.35], [10.744, 3.674, 8.273], [9.163, 9.041, 0.41], [2.774, 4.026, 4.358], [3.97, 2.67, 0.433], [5.795, 10.375, 3.695], [0.576, 2.322, 10.193], [5.352, 0.414, 7.939]], "Zr": [[9.952, 7.698, 9.696], [9.397, 2.392, 8.95], [0.896, 4.593, 10.004], [5.786, 6.117, 2.029], [1.848, 10.666, 2.725], [9.211, 2.81, 4.544]]}}, "structure_relaxed_by_dft": {"cubic_cell_side_angstrom": 10.741, "positions_angstrom": {"Hf": [[7.786, 3.685, 0.713], [4.266, 7.129, 7.355], [6.801, 9.525, 8.19], [9.8, 5.888, 1.844], [8.373, 0.015, 10.55], [6.916, 5.85, 9.176], [4.118, 4.524, 10.502], [6.971, 1.52, 6.651], [10.657, 2.415, 1.466], [10.032, 7.938, 4.737], [6.808, 8.953, 4.687], [4.185, 3.658, 7.661], [5.103, 1.163, 10.211], [9.665, 4.827, 7.013], [1.329, 0.271, 10.247], [2.457, 7.753, 10.692], [9.5, 9.624, 2.356], [1.276, 5.445, 4.808], [4.615, 9.218, 2.193], [10.366, 10.357, 7.379], [3.298, 0.222, 7.441], [3.05, 2.913, 2.181], [6.5, 1.222, 2.702], [4.72, 3.84, 4.608], [6.916, 5.882, 5.58], [2.237, 8.678, 5.332], [1.461, 1.919, 5.307]], "O": [[2.726, 1.494, 3.709], [1.979, 1.374, 1.303], [8.004, 3.952, 9.43], [2.682, 6.707, 6.085], [9.56, 7.646, 2.733], [6.12, 7.942, 2.926], [7.8, 5.401, 1.961], [8.256, 6.724, 10.273], [6.098, 5.032, 0.19], [7.935, 0.049, 1.837], [5.726, 7.612, 5.839], [4.146, 4.825, 1.885], [10.479, 6.253, 5.897], [2.109, 0.001, 5.673], [0.212, 1.987, 3.543], [7.499, 1.647, 4.639], [10.722, 5.025, 3.314], [0.325, 8.834, 6.284], [8.119, 7.334, 5.07], [3.326, 7.833, 8.988], [5.288, 2.894, 9.047], [3.311, 0.439, 9.567], [3.714, 9.088, 6.737], [2.688, 3.919, 8.984], [9.866, 4.24, 0.552], [2.536, 5.751, 10.591], [5.431, 2.694, 6.13], [4.966, 0.259, 1.392], [4.379, 7.515, 1.052], [10.707, 0.209, 1.325], [0.329, 6.703, 0.452], [1.396, 0.099, 8.128], [8.514, 2.871, 6.933], [3.221, 9.248, 3.633], [8.829, 9.024, 8.29], [0.295, 3.716, 5.651], [10.536, 6.014, 8.667], [5.07, 2.6, 3.136], [0.902, 8.933, 9.894], [2.943, 2.216, 6.767], [8.935, 1.955, 0.17], [8.688, 9.58, 4.24], [6.131, 7.681, 8.449], [8.425, 4.586, 5.077], [7.801, 5.672, 7.388], [6.516, 2.126, 0.777], [4.903, 5.129, 6.31], [8.65, 2.811, 2.532], [6.486, 10.208, 10.086], [2.582, 9.528, 1.126], [4.812, 5.479, 8.725], [7.068, 10.202, 6.298], [1.462, 3.84, 1.365], [10.355, 1.128, 6.104], [7.91, 0.855, 8.434], [0.399, 9.628, 3.65], [1.206, 7.316, 4.101], [5.888, 5.274, 3.903], [10.091, 0.321, 9.346], [0.002, 3.647, 8.239], [9.146, 9.029, 0.408], [2.749, 4.012, 4.324], [3.968, 2.644, 0.43], [5.757, 10.357, 3.691], [0.577, 2.304, 10.172], [5.343, 0.446, 7.914]], "Zr": [[9.94, 7.692, 9.679], [9.386, 2.374, 8.918], [0.911, 4.563, 9.976], [5.777, 6.108, 2.022], [1.831, 10.654, 2.73], [9.208, 2.809, 4.533]]}}, "run_times": ["melt and quench on the learned potential PET-MAD-S 1.6 (with VASP's single points, to correct its pressure), 6 runs (99 to 102 atoms): 5,517 to 12,728 s each on 4 vCPUs (AMD EPYC, Intel Xeon).", "r²SCAN+rVV10 relaxation in VASP, 6 runs (99 to 102 atoms): 254 to 931 s each on 16 vCPUs (AMD EPYC, Intel Xeon).", "r²SCAN response to a field in VASP, 4 runs (99 to 102 atoms): 890 to 2,218 s each on 16 vCPUs (AMD EPYC, Intel Xeon).", "r²SCAN+rVV10 force constants in VASP, 4 runs (99 to 102 atoms): 516 to 913 s each on 16 vCPUs (AMD EPYC).", "r²SCAN+rVV10 elastic constants in VASP, 6 runs (99 to 102 atoms): 787 to 1,618 s each on 16 vCPUs (AMD EPYC, Intel Xeon).", "HSE06 levels in VASP, 4 runs (99 to 102 atoms): 236 to 377 s each on 16 vCPUs (AMD EPYC, Intel Xeon).", "r²SCAN optical spectrum in VASP, 4 runs (99 to 102 atoms): 540 to 935 s each on 16 vCPUs (AMD EPYC, Intel Xeon)."]}